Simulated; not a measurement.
{"formula": "Bi2Ga4O9", "space_group": "Pbam", "property": "relaxed structure and ground state", "method": {"name": "rVV10", "program": "VASP 6.6.1", "in_general": "The crystal is relaxed with density functional theory in VASP, a plane-wave PAW code, using rVV10, a nonlocal van der Waals functional, with spin. DFT starts from a learned potential's guess (PET-MAD or PET-OMat) where that lies near the starting structure, and from the starting structure too where the guess goes far. A few collinear magnetic orders are tried wherever a moment survives, and the relaxation keeps the starting symmetry unless such an order lowers it. All this is at 0 K, for perfectly ordered crystals, without zero-point energy, spin–orbit coupling or a Hubbard U. VASP gives the energies, forces and stresses, and our own optimiser moves the atoms and the cell, with the stress corrected for the finite cutoff.", "caveats": ["Spin–orbit coupling, which is left out, may narrow this gap. In our tests on 266 insulators with bismuth, pooled over methods from PBE and r²SCAN to hybrids and G₀W₀, it took 0.45 eV off the gap in the median, and up to 1.7."]}, "values": {"volume_Å3_per_atom": 13.64, "density_g_per_cm3": 6.82, "formation_energy_eV_per_atom": -1.763, "band_gap_eV": 2.63, "least_direct_gap_eV": 2.65, "magnetic_order": "none"}, "structure": {"cell": {"a": 8.01, "b": 8.484, "c": 6.022}, "sites": [["Bi", "4g", 0.1704, 0.3277, 0], ["Ga", "4e", 0, 0, 0.2578], ["Ga", "4h", 0.1481, 0.6646, 0.5], ["O", "2d", 0, 0.5, 0.5], ["O", "4g", 0.1508, 0.0662, 0], ["O", "4h", 0.1316, 0.0931, 0.5], ["O", "8i", 0.1278, 0.7911, 0.2413]], "relaxed_in": "rVV10", "starting_structure": "a measured one from the Crystallography Open Database", "before_relaxation": {"space_group": "Pbam", "cell": {"a": 7.93, "b": 8.305, "c": 5.898}, "sites": [["Bi", "4g", 0.1744, 0.3284, 0], ["Ga", "4e", 0, 0, 0.2588], ["Ga", "4h", 0.1482, 0.6622, 0.5], ["O", "2d", 0, 0.5, 0.5], ["O", "4g", 0.1471, 0.0722, 0], ["O", "4h", 0.1341, 0.0935, 0.5], ["O", "8i", 0.1305, 0.7922, 0.2432]]}}, "measured": ["Measured at 300 K: a = 7.930 Å, b = 8.305 Å and c = 5.898 Å (Liu et al., Inorganic Chemistry, 2015; COD 4342602). The relaxed volume is 5.4% larger. In the measured cell, the relaxed fractional coordinates put every atom within 0.06 Å of its measured place."], "notes_on_the_results": {"notes": ["Relaxed Bi₂Ga₄O₉: space group Pbam, 30 atoms in the primitive cell, 13.64 Å³ per atom, 6.82 g/cm³", "Neighbours: Bi has 6 O (4 at 2.20 to 2.48 and 2 at 2.97 Å). Ga1 has 6 O (2 at 1.97 and 4 at 2.05 Å) [GaO₆ octahedron, angles 81 to 98°]. Ga2 has 4 O (1 at 1.83, 1 at 1.87 and 2 at 1.90 Å) [GaO₄ tetrahedron, angles 105 to 112°]. O1 has 2 Ga at 1.83 Å (180° apart). O2 has 2 Ga at 2.05 Å and 2 Bi at 2.22 and 2.48 Å. O3 has 3 Ga (1 at 1.87 and 2 at 1.97 Å). O4 has 2 Ga at 1.90 and 2.05 Å and 2 Bi at 2.20 and 2.97 Å. The shortest Ga–Ga distance is 2.92 Å and Bi–Ga 3.39 Å.", "Formation energy: −1.763 eV per atom, from rhombohedral Bi (space group R-3m), α-Ga (space group Cmce) and O₂ molecules.", "Magnetism: no moments survive from a start with parallel spins.", "Band gap (rVV10): 2.63 eV, indirect, from a point near k = (0.36, 0.18, 0) to the zone-boundary point k = (0, 0, 0.5). The least direct gap is 2.65 eV, at the zone-boundary point k = (0, 0, 0.5). Spin–orbit coupling, which is left out, may narrow this gap. In our tests on 266 insulators with bismuth, pooled over methods from PBE and r²SCAN to hybrids and G₀W₀, it took 0.45 eV off the gap in the median, and up to 1.7. Here k is in the reciprocal axes of the conventional cell."]}, "run_times": {"this_calculation": ["VASP, rVV10 single point, 2 runs (30 atoms): 2.8 min (54 k-points) and 3.3 min (3×3×3 k-mesh, spin-polarised, light settings) on 32 vCPUs.", "The learned potential PET-OMat, finite-difference Hessian to precondition DFT's relaxation (30 atoms): 12 s on 4 vCPUs (AMD EPYC).", "VASP, rVV10 relaxation (30 atoms, 3×3×3 k-mesh, 4 steps): 7.6 min on 32 vCPUs (AMD EPYC).", "VASP, rVV10 single point with band energies (30 atoms, 24 k-points, bands at 87 k-points): 7.0 min on 32 vCPUs (Intel Xeon).", "Together these used 11 vCPU-hours."]}}